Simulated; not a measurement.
{"formula": "CePt3Al5", "space_group": "Pnma", "property": "plasma frequency and Fermi velocity", "method": {"name": "r²SCAN", "program": "The DFT code and BoltzTraP2 26.3.1", "known_error": "In our tests on 28 metals, its plasma frequencies missed the measured ones by 13% in the median and were mostly too high, most of all in the magnets Fe and FeSn, at 1.7 and 2.6 times the measured."}, "notes": ["These are the figures of the magnetic order that is given, and can change much with that order.", "Where Ce's 4f states lie at the Fermi level, their correlation can make the real velocity and plasma frequency far lower.", "The remaining notes are on the crystal's structure and ground state.", "r²SCAN leaves the 4f electron of trivalent Ce at the Fermi level, which can make an insulator a metal. A partly filled 4f shell has several states in r²SCAN, and a calculation can end in one that is up to 0.1 eV per atom above the lowest.", "r²SCAN can give a metal moments that are too large, or that the real one lacks, and can choose the wrong order."], "caution": "Some of these results are doubtful; see the notes after them.", "structure": {"cell": {"a": 20.651, "b": 4.142, "c": 7.32}, "sites": [["Ce", "4c", 0.1401, 0.25, 0.1173], ["Pt", "4c", 0.2379, 0.25, 0.6187], ["Pt", "4c", 0.4157, 0.25, 0.9214], ["Pt", "4c", 0.4279, 0.25, 0.3377], ["Al", "4c", 0.0171, 0.25, 0.3872], ["Al", "4c", 0.1173, 0.25, 0.6443], ["Al", "4c", 0.2914, 0.25, 0.9276], ["Al", "4c", 0.2996, 0.25, 0.3126], ["Al", "4c", 0.4927, 0.25, 0.6319]], "relaxed_in": "r²SCAN", "starting_structure": "a measured one from the Crystallography Open Database"}, "values": {"plasma_frequency_eV": null, "rms_fermi_velocity_1e5_m_per_s": null, "resistivity_times_mean_free_path_1e-16_ohm_m2": null}, "ground_state": {"method": "r²SCAN", "program": "dft", "energy_above_hull_meV_per_atom": 0, "magnetic_order": "antiferromagnetic", "kind_of_order_is_decided_in_this_method": false}, "notes_on_the_results": {"notes": ["The sums over the Fermi surface are at 300 K, without spin–orbit coupling. The plasma frequency is Drude's, unscreened. All electrons are taken to have one mean free path λ, which isn't calculated. Correlations that make electrons heavier are left out. The figures below failed a check, so they are only a guide, and aren't given as values.", "The plasma frequency is 3.55 eV along b, 1.93 along c and 1.74 along a, with a root mean square of 2.54. The root-mean-square velocity is 3.14 × 10⁵ m/s. On their own k-mesh, these sums have 0.43 states per eV and atom at the Fermi level.", "The resistivity times λ is 15.2 × 10⁻¹⁶ Ω m² along b, 39.7 along c and 47.5 along a, with a harmonic mean of 26.8.", "These figures aren't quite converged: between the two densest k-meshes that were used, the lowest, the middle and the highest plasma frequency differ by 0.08, 0.04 and 0.22 eV, and their root mean square by 5%.", "These figures fail our check of the slopes at some points, where the interpolated ones are about 14% too shallow.", "The remaining notes are on the crystal's structure and ground state.", "The magnetic order is undecided, since the lowest states are too close to rank with confidence."]}, "run_times": {"this_property": ["r²SCAN single point with band energies, 42 runs (72 atoms, 72 k-points, spin-polarised): from 4.5 min (bands at 25 k-points) to 19 min (bands at 138 k-points) on 16 vCPUs (Intel Xeon), summing to 9.0 h.", "BoltzTraP2, band interpolation and Boltzmann transport, 6 runs (72 atoms): from 4 s (48 bands, 25 irreducible k-points) to 44 s (52 bands, 1,944 irreducible k-points) on 4 vCPUs, summing to 72 s.", "Together these used 143 vCPU-hours."]}}